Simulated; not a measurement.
{"formula": "C8H11NO7", "space_group": "P-1", "property": "refractive index and optical absorption", "method": {"name": "r²SCAN+rVV10 by independent particles, moved to HSE06's gap, without excitons, local fields, phonons or spin–orbit coupling", "program": "dft", "known_error": "In our tests on 54 crystals with direct gaps over 1.2 eV, it missed the refractive index measured below the gap by 3% on average, while Abbe numbers were about a quarter too high, and absorption near the edge was often only half the measured."}, "notes": ["Local fields would lower the index and the absorption most for light polarised perpendicular to its chains.", "The onsets share the error of HSE06's gap. In our tests on 150 semiconductors to which it gave 1 to 4 eV, HSE06 missed the measured gap by 0.3 eV on average, and was up to about 1 eV too narrow in ionic ones.", "Coordinates of k are in the reciprocal axes of the conventional cell.", "The remaining notes are on the crystal's structure and ground state.", "The gap in r²SCAN+rVV10 is typically 20 to 30% too narrow, by our tests."], "values": {"refractive_index_at_long_wavelengths": 1.78, "electronic_permittivity": 3.17, "refractive_index_at_589_nm": 1.86, "refractive_index_at_589_nm_by_polarisation": {"at 15° from a": 1.52, "at 24° from b": 1.96, "at 49° from c": 2.04}, "birefringence_at_long_wavelengths": 0.426, "birefringence_at_589_nm": 0.525, "abbe_number": null, "onset_of_direct_absorption_at_1_per_μm_eV": 3.24, "onset_above_band_gap_eV": 0.53, "onset_of_direct_absorption_at_10_per_μm_eV": 3.28, "direct_absorption_at_589_nm_per_μm": 0, "efficiency_of_an_ideal_solar_cell_0.5_μm_thick_by_direct_absorption_percent": 3.9}, "structure": {"cell": {"a": 6.582, "b": 8.942, "c": 9.278, "alpha": 100.55, "beta": 109.94, "gamma": 112.3}, "sites": [["C", "2i", 0.0403, 0.2101, 0.3066], ["C", "2i", 0.175, 0.3838, 0.4347], ["C", "2i", 0.1869, 0.5286, 0.395], ["C", "2i", 0.2908, 0.4024, 0.6004], ["C", "2i", 0.3095, 0.6914, 0.5167], ["C", "2i", 0.4136, 0.5642, 0.7219], ["C", "2i", 0.4265, 0.7096, 0.6826], ["C", "2i", 0.4343, 0.1168, 0.1861], ["H", "2i", 0.0861, 0.238, 0.7687], ["H", "2i", 0.1008, 0.5144, 0.2673], ["H", "2i", 0.1284, 0.8157, 0.165], ["H", "2i", 0.123, 0.3844, 0.9327], ["H", "2i", 0.1511, 0.2063, 0.9456], ["H", "2i", 0.1805, 0.9315, 0.9255], ["H", "2i", 0.1931, 0.1626, 0.5396], ["H", "2i", 0.3005, 0.7067, 0.0042], ["H", "2i", 0.4075, 0.9289, 0.5782], ["H", "2i", 0.4387, 0.6815, 0.1607], ["H", "2i", 0.4979, 0.5772, 0.8492], ["O", "2i", 0.0421, 0.0824, 0.3404], ["O", "2i", 0.0808, 0.8004, 0.843], ["O", "2i", 0.2828, 0.2641, 0.6448], ["O", "2i", 0.2991, 0.6191, 0.0519], ["O", "2i", 0.3112, 0.8269, 0.4726], ["O", "2i", 0.3126, 0.1032, 0.0399], ["O", "2i", 0.4391, 0.9893, 0.224], ["N", "2i", 0.0574, 0.2549, 0.8709]], "relaxed_in": "r²SCAN+rVV10", "starting_structure": "a measured one from the Crystallography Open Database"}, "ground_state": {"method": "r²SCAN+rVV10", "program": "dft", "energy_above_hull_meV_per_atom": 108, "magnetic_order": "none"}, "notes_on_the_results": {"notes": ["Every transition is moved up by 0.75 eV, which makes the least direct gap 2.70 eV, as in HSE06. That is also its band gap.", "The transition across r²SCAN+rVV10's least direct gap, at the zone-boundary point k = (0, 0.5, −0.5), is forbidden or nearly so: its Kane energy 2|p|²/m is under 0.01 eV. The first transition at that point whose mean Kane energy is 1 eV or more lies 2.09 eV higher.", "Direct absorption that is under 1 per μm, but can still matter in a thick piece, begins at the least direct gap of 2.70 eV.", "Some polarisation reaches 1 per μm at 2.85 eV, and each has done so by 4.77 eV. But they don't all reach it at once until 5.01 eV.", "Up to 10 eV, the mean ε₂, smoothed, has 5 peaks, of which the lowest in energy and the most prominent are 3.4 at 3.4 eV, 4.4 at 5.0 eV, 2.2 at 6.9 eV and 2.1 at 7.7 eV.", "The mean index rises by 0.0807 from 656 to 486 nm, for an Abbe number of 10.6, which doesn't count, since the crystal absorbs at or near those wavelengths.", "Sunlight (AM1.5G) offers 4.0 mA/cm² above the band gap of 2.70 eV, of which a film 500 nm thick on a mirror, with no reflection at its front, absorbs 1.8. With only the radiative loss of a perfect absorber with that gap, a film's efficiency would be 3.9%."]}, "run_times": {"this_property": ["HSE06 single point with band energies (54 atoms, 24 k-points, bands at 4 k-points): 37 s on 32 vCPUs (AMD EPYC).", "r²SCAN+rVV10 single point with independent-particle optics, 2 runs (54 atoms, 48 k-points): 32 s (1 k-point for the optics, 68 empty bands) and 11 min (117 empty bands) on 16 vCPUs (AMD EPYC).", "Together these used 3.3 vCPU-hours."]}}